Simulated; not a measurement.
{"formula": "ZrRuSn", "space_group": "P-62m", "property": "optical response and colour of a metal", "method": {"name": "r²SCAN", "program": "dft", "known_error": "In our tests on 21 metals, its reflectance near 633 nm missed the measured one by 4 percentage points in the median, but by 19 to 28 in copper, TiN and AuAl₂, and in an earlier test by 38 in VN."}, "notes": ["The spectrum is that of independent particles, without local fields or spin–orbit coupling. The free electrons' damping isn't calculated, but taken as 0.1 eV. The transitions between bands are smeared by 0.1 eV, and their lifetimes, which would smooth peaks and dips, are left out.", "A reflectance is a flat surface's at normal incidence, and the colour is that of its mirror reflection in daylight. They and ε are means over polarisations. The film is free-standing and has that mean ε, and the sunlight is AM1.5G. The sphere is far smaller than the wavelength, and a value for a range is a mean over photon energy.", "The lowest plasmon is taken as the first energy at which ε₁ rises through zero with an ε₂ under 2, or under 5 if that zero is sharp. The strongest peak of energy loss can lie far higher. Over 8 eV ε₁ often grazes zero, so the plasmon can be many eV wide, and another zero could have counted. Its energy hasn't been tested against measurement."], "structure": {"cell": {"a": 7.639, "c": 3.337}, "sites": [["Zr", "3f", 0.3891, 0, 0], ["Ru", "1a", 0, 0, 0], ["Ru", "2d", "1/3", "2/3", 0.5], ["Sn", "3g", 0.7195, 0, 0.5]], "relaxed_in": "r²SCAN", "starting_structure": "a calculated one from the Alexandria database"}, "values": {"unscreened_plasma_energy_of_free_electrons_eV": 1.37, "least_unscreened_plasma_energy_over_polarisations_eV": 1.06, "polarisation_of_plasmon_and_onset": "along c", "lowest_plasmon_eV": 17.11, "interband_onset_eV": null, "reflectance_percent": {"450 nm": 52, "550 nm": 52, "633 nm": 52, "650 nm": 51}, "permittivity_at_633_nm": {"ε1": 21, "ε2": 23}, "interband_ε2": {"0.5 eV": 15, "0.75 eV": 14, "1 eV": 19, "1.25 eV": 17, "1.5 eV": 16, "2 eV": 24, "3 eV": 22, "5 eV": 11}, "colour_CIELAB": {"L*": 78, "a*": 0, "b*": 0, "C*": 1}, "sunlight_absorbed_by_an_opaque_piece_percent": 49, "daylight_through_a_10_nm_film_percent": 16, "width_of_hyperbolic_range_eV": 0.0, "absorption_of_a_small_sphere_in_water_um2_per_um3": {"400 to 700 nm": 7.7, "700 to 1350 nm": 2.5}, "mean_interband_ε2_from_800_to_2500_nm": 16}, "ground_state": {"method": "r²SCAN", "program": "dft", "energy_above_hull_meV_per_atom": 42, "magnetic_order": "none"}, "notes_on_the_results": {"notes": ["The free electrons' plasma energy is 1.37 eV (1.1 across c and 1.8 along c). The plasmon is given for light polarised along c, where the crystal conducts best. That polarisation's ε₁ first rises through zero at 0.31 eV, but with an ε₂ of 15 that is too damped to count as a plasmon. The lowest zero that is sharp, or has little loss, is the plasmon at 17.11 eV.", "Up to 8 eV, the mean ε₂ of the transitions between bands has local peaks of 20 at 1.1 eV and 26 at 2.2 eV. For light polarised along c, the ε₂ of the transitions between bands is already over 1 at 0.3 eV, the lowest energy that is looked at, so no onset is given. A clear window, in which it stays under 1 just above the plasmon, is looked for only where the plasmon lies under 5 eV.", "At 633 nm, depending on the polarisation, it reflects 53% across c and 49% along c, a contrast of 4 points.", "The absorption of a small sphere of it in water has no strong, clear peak between 0.5 and 5 eV, but rises to 46 μm² per μm³ by 5 eV. The sphere's plasmon needs ε₁ near −3.5 and a small ε₂.", "From 3.67 eV to 3.84 eV, ε₁ is negative for one polarisation and positive for another. But to count as hyperbolic it has to be larger in size than ε₂ in both, and no such range is 0.05 eV wide. Within that stretch it comes nearest at 3.75 eV, where ε is −2.2 + 23i across c and 2.1 + 22i along c."]}, "run_times": {"this_property": ["r²SCAN single point with independent-particle optics (9 atoms, 468 k-points, 144 bands, k·p interpolation between the k-points): 1.8 min on 4 vCPUs (AMD EPYC)."]}}